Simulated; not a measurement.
{"formula": "CsHIBr", "space_group": "Pm", "property": "Bader charges", "method": {"name": "r²SCAN+rVV10, with Bader's analysis of the density", "program": "our DFT code", "known_error": "In our tests on over 100 crystals, our DFT code's and VASP's mean charges of an element differed by 0.01 e in the median, and by about 0.3 e at most, in perchlorates, where our DFT code's match a calculation with all the electrons."}, "notes": ["A Bader charge is not an oxidation state: in a salt it's usually smaller, and in an alloy it also counts how the atoms share the space.", "Our own script averages the atoms' charges, and gives any maximum of the density on a bond between two like atoms of a non-metal or metalloid to those atoms.", "The values leave out spin–orbit coupling.", "The remaining notes are on the crystal's structure and ground state.", "The gap of a halide in r²SCAN+rVV10 is typically 25 to 35% too narrow, by our tests.", "With spin–orbit coupling a gap in r²SCAN+rVV10 is usually too narrow, so it needn't be nearer the real one than the gap without."], "structure": {"cell": {"a": 5.638, "b": 4.89, "c": 6.038, "beta": 100.1}, "sites": [["Cs", "1a", 0, 0, 0], ["H", "1b", 0.3057, 0.5, 0.7524], ["I", "1b", 0.0186, 0.5, 0.4998], ["Br", "1b", 0.5005, 0.5, 0.984]], "relaxed_in": "r²SCAN+rVV10", "starting_structure": "a calculated one from the Alexandria database"}, "values": {"mean_charges_e": {"Cs": 0.85, "H": 0.2, "I": -0.57, "Br": -0.48}, "mean_basin_volumes_Å3": {"Cs": 39.7, "H": 4.6, "I": 55.9, "Br": 42.4}}, "ground_state": {"method": "r²SCAN+rVV10", "program": "our DFT code", "energy_above_hull_meV_per_atom": 53, "magnetic_order": "none"}, "notes_on_the_results": {"notes": ["The basins leave out 13% of the cell, where the density is under 0.001 electrons per bohr³."]}, "run_times": {"this_property": ["Our DFT code, r²SCAN+rVV10 single point with Bader charges (4 atoms, 240 k-points): 20 s on 4 vCPUs (Intel Xeon)."]}}